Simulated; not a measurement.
{"formula": "Ag4I2BrCl", "space_group": "I-42m", "property": "Bader charges", "method": {"name": "r²SCAN+rVV10, with Bader's analysis of the density", "program": "our DFT code", "known_error": "In our tests on over 100 crystals, our DFT code's and VASP's mean charges of an element differed by 0.01 e in the median, and by about 0.3 e at most, in perchlorates, where our DFT code's match a calculation with all the electrons."}, "notes": ["A Bader charge is not an oxidation state: in a salt it's usually smaller, and in an alloy it also counts how the atoms share the space.", "Our own script averages the atoms' charges, and gives any maximum of the density on a bond between two like atoms of a non-metal or metalloid to those atoms.", "The values leave out spin–orbit coupling.", "The remaining notes are on the crystal's structure and ground state.", "r²SCAN+rVV10 puts Cu's and Ag's filled d levels too high, so such a compound's gap is typically 1 to 2 eV too narrow, and can close.", "With spin–orbit coupling a gap in r²SCAN+rVV10 is usually too narrow, so it needn't be nearer the real one than the gap without."], "caution": "The crystal's structure or ground state is in some doubt; see the notes after the results.", "structure": {"cell": {"a": 7.102, "c": 8.903}, "sites": [["Ag", "8i", 0.2439, 0.2439, 0.3957], ["I", "4d", 0, 0.5, 0.25], ["Br", "2a", 0, 0, 0], ["Cl", "2b", 0, 0, 0.5]], "relaxed_in": "r²SCAN+rVV10", "starting_structure": "a calculated one from the Alexandria database"}, "values": {"mean_charges_e": {"Ag": 0.45, "I": -0.34, "Br": -0.52, "Cl": -0.61}, "mean_basin_volumes_Å3": {"Ag": 22.7, "I": 37.6, "Br": 31.5, "Cl": 26.9}}, "ground_state": {"method": "r²SCAN+rVV10", "program": "our DFT code", "energy_above_hull_meV_per_atom": 51, "magnetic_order": "none"}, "notes_on_the_results": {"notes": ["The remaining notes are on the crystal's structure and ground state.", "The crystal's relaxation moved far from the starting structure."]}, "run_times": {"this_property": ["Our DFT code, r²SCAN+rVV10 single point with Bader charges (8 atoms, 192 k-points): 30 s on 4 vCPUs (Intel Xeon)."]}}